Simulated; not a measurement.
{"formula": "Ag9Zn2Sn", "space_group": "P4/mmm", "property": "relaxed structure and formation energy", "method": {"name": "r²SCAN", "program": "dft", "known_error": "On alloys and other crystals with few anions or none in our tests, it missed measured formation enthalpies by 0.05 eV per atom and volumes by 1.5% on average. Its competing phases and elements may have used any of our builds. Put on one zero, their energies agreed within 0.13 meV per atom in nine of ten, but about one magnetic run in fifty ended in another state."}, "notes": ["A learned potential took the relaxation's first steps, and DFT finished it. No distortion of lower symmetry was looked for, except any that an order of spins or orbitals brings, so the crystal may be unstable against one.", "The values with spin–orbit coupling rest on a further run, with no atom moved. All the others leave it out.", "The hull is built from a list of measured and predicted phases of these elements, in the same method. Most of those were relaxed by a learned potential and then loosely by DFT, which in a few left the potential's cell as it was.", "In our tests the cohesive energies of 22 transition metals missed by 0.4 eV per atom on average, and a compound carries its elements' errors in proportion.", "The states at the Fermi level are averaged over about 0.1 eV.", "A label such as Ag1 counts that element's sites, in the structure's order.", "The formation energy is relative to fcc Ag, hcp Zn and grey Sn.", "Our list of phases has no other structure of this formula, so none was compared.", "r²SCAN puts grey tin, the reference for Sn, about 0.1 eV per atom too far below white tin, the metal (against the real difference in Mehl et al., arXiv:2010.07168). So a metal's formation energy can be about 0.1 eV too high for each Sn atom, as our fit to measured intermetallics also finds, with a wide scatter. That changes its energy above the hull only where elemental Sn is a competing phase."], "values": {"formation_energy_eV_per_atom": 0.012, "energy_above_hull_meV_per_atom": 30, "cohesive_energy_eV_per_atom": 2.66, "band_gap_eV": 0.0, "states_at_fermi_level_per_eV_per_atom": 0.24, "unenhanced_sommerfeld_coefficient_mJ_per_K2_per_mol_of_atoms": 0.56, "density_g_per_cm3": 9.78, "volume_Å3_per_atom": 17.26, "magnetic_order": "none", "formation_energy_with_spin_orbit_eV_per_atom": 0.012, "band_gap_with_spin_orbit_eV": 0.0, "states_at_fermi_level_with_spin_orbit_per_eV_per_atom": 0.23, "dimensions_of_bonding": 3, "is_polar": false, "nearest_neighbours_Å": {"Ag–Ag": 2.83, "Ag–Zn": 2.83, "Ag–Sn": 2.94}, "neighbours": {"Ag1": "4 Sn at 2.94 Å and 8 Ag at 2.98 Å [cuboctahedron]", "Ag2": "8 Ag (4 at 2.83 and 4 at 2.94 Å) and 4 Zn at 2.83 Å [cuboctahedron]", "Ag3": "8 Ag (4 at 2.83 and 4 at 2.84 Å) and 4 Zn at 2.94 Å [cuboctahedron]", "Ag4": "2 Zn at 2.83 Å, 8 Ag (2 at 2.84, 4 at 2.94 and 2 at 2.98 Å) and 2 Sn at 2.98 Å [cuboctahedron]", "Zn": "12 Ag (8 at 2.83 and 4 at 2.94 Å) [cuboctahedron]", "Sn": "12 Ag (4 at 2.94 and 8 at 2.98 Å) [cuboctahedron]"}, "shortest_distances_of_other_pairs_Å": {"Zn–Zn": 3.85}, "lowest_mixture_of_other_formulas": [{"formula": "Ag2Zn", "space_group": "P-62m", "share_of_atoms": 0.5, "formation_energy_eV_per_atom": -0.038, "structure_is_from": "Alexandria"}, {"formula": "Ag", "share_of_atoms": 0.417}, {"formula": "Sn", "share_of_atoms": 0.083}], "energy_above_that_mixture_meV_per_atom": 30}, "structure": {"cell": {"a": 4.161, "c": 11.964}, "sites": [["Ag", "1a", 0, 0, 0], ["Ag", "2e", 0, 0.5, 0.5], ["Ag", "2g", 0, 0, 0.3397], ["Ag", "4i", 0, 0.5, 0.1786], ["Zn", "2h", 0.5, 0.5, 0.3393], ["Sn", "1c", 0.5, 0.5, 0]], "relaxed_in": "r²SCAN", "before_relaxation": {"source": "a calculated one from the Alexandria database", "space_group": "P4/mmm", "cell": {"a": 4.173, "c": 12.308}, "sites": [["Ag", "1a", 0, 0, 0], ["Ag", "2e", 0, 0.5, 0.5], ["Ag", "2g", 0, 0, 0.3383], ["Ag", "4i", 0, 0.5, 0.1778], ["Zn", "2h", 0.5, 0.5, 0.3385], ["Sn", "1c", 0.5, 0.5, 0]]}}, "notes_on_the_results": {"notes": ["No lower state came from starting with parallel spins."]}, "run_times": {"relaxation_and_ground_state": ["The learned potential PET-MAD, first guess at the structure, which DFT may not use (12 atoms): 21 s on 4 vCPUs (Intel Xeon).", "r²SCAN single point, 5 runs (12 atoms): from 17 s (432 k-points) to 25 s (144 k-points, spin-polarised, light settings) on 4 vCPUs, summing to 1.8 min.", "r²SCAN relaxation, 2 runs (12 atoms): 13 s (243 k-points, 8 steps) and 13 s (432 k-points, 4 steps) on 16 vCPUs (AMD EPYC).", "r²SCAN single point with band energies (12 atoms, 256 k-points, bands at 121 k-points): 7 s on 16 vCPUs (AMD EPYC).", "r²SCAN single point with density of states (12 atoms, 147 k-points, 1,176-point k-mesh for the density of states): 11 s on 16 vCPUs (Intel Xeon).", "r²SCAN+SOC single point with density of states (12 atoms, 147 k-points, 1,176-point k-mesh for the density of states): 46 s on 16 vCPUs (Intel Xeon).", "Together these used 32 vCPU-minutes."]}}